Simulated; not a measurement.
{"formula": "YMnCo3B", "space_group": "P6/mmm", "property": "orbital make-up of the electronic states", "method": {"name": "r²SCAN, with Löwdin's projections of the states", "program": "our DFT code", "known_error": "In our tests on 61 crystals, our DFT code and VASP agreed within 0.05 eV on a centre and 1 point on a share nine times in ten, but another choice of orbitals often changes a share by 10 to 60% of itself, and typically moves a centre by 0.1 eV, or by 0.3 for an early metal's d and 0.7 for a metal's p."}, "notes": ["Our DFT code projects the states on free atoms' orbitals, made orthogonal by Löwdin's method, and our own script averages over energy, so counts and shares are approximate.", "A shell's centre is the mean energy of the middle 80% of its filled states, over all its element's atoms, and its marks are the means around their 10% and 90% points. Its count includes its share of the bonds, so a formally empty shell has one too.", "Energies are from the Fermi level, and states are counted down to −12 eV, or −17 for Y 4d and B 2p. A shell may have gaps between its marks, so its centre is a mean and needn't be a level. Weight in a distant band can pull a mark far out, and the centre too.", "Densities of states are of both spins, and are converged to about 5%, except beside narrow peaks and in dips. Those at the Fermi level are averaged over about 0.1 eV, so beside a steep edge they take in its tail.", "The rest of the states lies in shells that aren't named, such as most elements' outer s, or in no orbital, as between the atoms. Most metals' empty p shells aren't projected on, so their neighbours' counts and shares take in part of that weight.", "The d shell of Y is wide enough to take in part of the neighbours' states, so its weight in the filled states and at the Fermi level can be too high.", "The remaining notes are on the crystal's structure and ground state.", "r²SCAN puts the magnetic metals Cr, Fe and Co too low in energy beside many of their compounds, so one that has been made can seem unstable, most of all where that element is among its competing phases.", "r²SCAN can give a metal moments that are too large, or that the real one lacks, and can choose the wrong order."], "values": {"filled_shells": {"Y 4d": {"electrons_per_atom": 2.3, "centre_eV": -2.51, "lower_mark_eV": -5.8, "upper_mark_eV": -0.6}, "Mn 3d": {"electrons_per_atom": 5.7, "centre_eV": -2.37, "lower_mark_eV": -3.9, "upper_mark_eV": -0.9}, "Co 3d": {"electrons_per_atom": 7.8, "centre_eV": -2.32, "lower_mark_eV": -4.3, "upper_mark_eV": -0.7}, "B 2p": {"electrons_per_atom": 2.8, "centre_eV": -4.07, "lower_mark_eV": -6.2, "upper_mark_eV": -1.3}}, "states_at_the_fermi_level_per_eV_per_atom": 0.61, "mean_states_per_eV_per_atom_in_ranges_from_the_fermi_level": {"−1.5 to 0 eV": 1.06, "−0.3 to 0 eV": 0.64, "0 to 0.3 eV": 0.6, "0 to 1.5 eV": 0.63}, "shares_at_the_fermi_level_percent": {"Co 3d": 70, "Mn 3d": 9, "Y 4d": 8, "B 2p": 4, "the rest": 9}, "states_at_the_fermi_level_per_eV_per_atom_of_its_element": {"Y 4d": 0.31, "Mn 3d": 0.34, "Co 3d": 0.85, "B 2p": 0.14}}, "structure": {"cell": {"a": 5.094, "c": 6.908}, "sites": [["Y", "1a", 0, 0, 0], ["Y", "1b", 0, 0, 0.5], ["Mn", "2c", "1/3", "2/3", 0], ["Co", "6i", 0.5, 0, 0.294], ["B", "2d", "1/3", "2/3", 0.5]], "relaxed_in": "r²SCAN", "starting_structure": "a calculated one, made by putting other elements into a structure from the Materials Project or the Crystallography Open Database and relaxing it with the learned potential PET-OMat"}, "ground_state": {"method": "r²SCAN", "program": "our DFT code", "energy_above_hull_meV_per_atom": 57, "magnetic_order": "antiferromagnetic"}, "notes_on_the_results": {"notes": ["Within 1.5 eV of the Fermi level the density of states, per eV and atom and averaged over about 0.1 eV, is highest (1.76) at −1.40 eV. Within 1.5 eV of the Fermi level it is lowest (0.46) at +0.85 eV."]}, "run_times": {"this_property": ["Our DFT code, r²SCAN single point with density of states (24 atoms, 192 k-points, 1,125-point k-mesh for the density of states, spin-polarised): 53 s on 16 vCPUs (AMD EPYC)."]}}